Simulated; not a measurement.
{"formula": "Rh2Pd3Pt3", "space_group": "Pmmm", "property": "magnetic ground state among collinear orders", "method": {"name": "r²SCAN", "program": "dft", "known_error": "On metals with no moment on V to Ni or in an f shell in our tests, it told rightly whether a magnet has a net moment or is an antiferromagnet in 4 of 7, gave moments to 7 of 18 that have no magnetic order, and made weak magnets' moments several times too large. Its competing phases and elements may have used any of our builds. Put on one zero, their energies agreed within 0.13 meV per atom in nine of ten, but about one magnetic run in fifty ended in another state."}, "notes": ["The moments are spins alone, and a site's is that within a sphere whose radius is about 0.4 of its atom's shortest bond.", "A label such as Pd1 counts that element's sites, in the structure's order.", "The values with spin–orbit coupling rest on a further run, with no atom moved and the spins started along c. All the others leave it out.", "The magnetic orders were compared without spin–orbit coupling, which is strong on Rh, and can change which is lowest.", "r²SCAN can give a metal moments that are too large, or that the real one lacks, and can choose the wrong order."], "caution": "Some of these results are doubtful; see the notes after them.", "structure": {"cell": {"a": 3.915, "b": 3.899, "c": 7.774}, "sites": [["Rh", "2q", 0, 0, 0.2501], ["Pd", "1b", 0.5, 0, 0], ["Pd", "2t", 0.5, 0.5, 0.2492], ["Pt", "1d", 0.5, 0, 0.5], ["Pt", "1e", 0, 0.5, 0], ["Pt", "1g", 0, 0.5, 0.5]], "relaxed_in": "r²SCAN", "starting_structure": "a calculated one from the Alexandria database"}, "values": {"magnetic_order": "ferromagnetic", "kind_of_order_is_decided_in_this_method": true, "net_moment_μB_per_formula_unit": 4.34, "magnetisation_T": 0.43, "site_moments_μB": {"Rh": 0.94, "Pd1": 0.39, "Pd2": 0.48, "Pt1": 0.42, "Pt2": 0.47, "Pt3": 0.38}, "spin_polarisation_at_fermi_level_percent": -26, "with_spin_orbit": {"sizes_of_spin_moments_μB": {"Rh": 0.57, "Pd": 0.28, "Pt": 0.22}, "net_spin_moment_μB_per_formula_unit": 2.54}, "without_it_on_the_same_k_points": {"sizes_of_spin_moments_μB": {"Rh": 0.74, "Pd": {"from": 0.3, "to": 0.42}, "Pt": 0.33}, "net_spin_moment_μB_per_formula_unit": 3.48}, "list_of_orders": [{"order": "parallel spins", "energy_meV_per_magnetic_atom": 0}, {"order": "no moments", "energy_meV_per_magnetic_atom": 14.1}]}, "ground_state": {"method": "r²SCAN", "program": "dft", "energy_above_hull_meV_per_atom": 49}, "notes_on_the_results": {"notes": ["By their coarse meshes of k-points, the list's energies can be several meV off.", "The polarisation is averaged over about 0.1 eV, and is negative since it favours the minority spin.", "This is the lowest state found from 13 collinear starts. The list's distances and energies, per magnetic atom, are from rougher runs with fewer k-points, on the structure relaxed from parallel spins. With the two compared states relaxed and with the full k-points, the best other state lies 10.4 meV per magnetic atom higher. The atoms that count as magnetic here are all of the Rh and 2/3 of the Pd."]}}